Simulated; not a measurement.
{"formula": "CaYPt2Ga2", "space_group": "P-3m1", "property": "orbital make-up of the electronic states", "method": {"name": "r²SCAN, with Löwdin's projections of the states", "program": "our DFT code", "known_error": "In our tests on 61 crystals, our DFT code and VASP agreed within 0.05 eV on a centre and 1 point on a share nine times in ten, but another choice of orbitals often changes a share by 10 to 60% of itself, and typically moves a centre by 0.1 eV, or by 0.3 for an early metal's d and 0.7 for a metal's p."}, "notes": ["Our DFT code projects the states on free atoms' orbitals, made orthogonal by Löwdin's method, and our own script averages over energy, so counts and shares are approximate.", "A shell's centre is the mean energy of the middle 80% of its filled states, over all its element's atoms, and its marks are the means around their 10% and 90% points. Its count includes its share of the bonds, so a formally empty shell has one too.", "Energies are from the Fermi level, and states are counted down to −12 eV, or −17 for Y 4d, Ga 4s and Ga 4p. A shell may have gaps between its marks, so its centre is a mean and needn't be a level. Weight in a distant band can pull a mark far out, and the centre too.", "Densities of states are of both spins, and are converged to about 5%, except beside narrow peaks and in dips. Those at the Fermi level are averaged over about 0.1 eV, so beside a steep edge they take in its tail.", "The rest of the states lies in shells that aren't named, such as most elements' outer s, or in no orbital, as between the atoms. Most metals' empty p shells aren't projected on, so their neighbours' counts and shares take in part of that weight.", "The empty d shell of Ca is projected on for the shares, and not for the counts.", "The d shells of Ca and Y are wide enough to take in part of the neighbours' states, so their weight in the filled states and at the Fermi level can be too high.", "These states are calculated without spin–orbit coupling, which would split Pt 5d."], "structure": {"cell": {"a": 4.379, "c": 7.448}, "sites": [["Ca", "1a", 0, 0, 0], ["Y", "1b", 0, 0, 0.5], ["Pt", "2d", "1/3", "2/3", 0.2749], ["Ga", "2d", "1/3", "2/3", 0.7378]], "relaxed_in": "r²SCAN", "starting_structure": "a calculated one from the Alexandria database"}, "values": {"filled_shells": {"Y 4d": {"electrons_per_atom": 2.0, "centre_eV": -2.98, "lower_mark_eV": -6.7, "upper_mark_eV": -0.4}, "Pt 5d": {"electrons_per_atom": 9.1, "centre_eV": -3.37, "lower_mark_eV": -4.5, "upper_mark_eV": -2.3}, "Ga 4s": {"electrons_per_atom": 1.3, "centre_eV": -6.58, "lower_mark_eV": -8.2, "upper_mark_eV": -1.8}, "Ga 4p": {"electrons_per_atom": 2.4, "centre_eV": -2.7, "lower_mark_eV": -5.0, "upper_mark_eV": -0.3}}, "states_at_the_fermi_level_per_eV_per_atom": 0.55, "mean_states_per_eV_per_atom_in_ranges_from_the_fermi_level": {"−1.5 to 0 eV": 0.43, "−0.3 to 0 eV": 0.55, "0 to 0.3 eV": 0.49, "0 to 1.5 eV": 0.47}, "shares_at_the_fermi_level_percent": {"Ga 4p": 48, "Y 4d": 16, "Pt 5d": 15, "Ca 3d": 10, "Ga 4s": 2, "the rest": 9}, "states_at_the_fermi_level_per_eV_per_atom_of_its_element": {"Ca 3d": 0.32, "Y 4d": 0.52, "Pt 5d": 0.25, "Ga 4s": 0.041, "Ga 4p": 0.79}}, "ground_state": {"method": "r²SCAN", "program": "our DFT code", "energy_above_hull_meV_per_atom": 43, "magnetic_order": "none"}, "notes_on_the_results": {"notes": ["Within 1.5 eV of the Fermi level the density of states, per eV and atom and averaged over about 0.1 eV, is highest (0.62) at −0.75 eV. Within 1.5 eV of the Fermi level it is lowest (0.20) at −1.45 eV."]}, "run_times": {"this_property": ["Our DFT code, r²SCAN single point with density of states, 2 runs (6 atoms, 405 k-points, 2,601-point k-mesh for the density of states): 12 s each on 16 vCPUs (AMD EPYC).", "Of these, the runs added for the analysis of the shells (methods run: r²SCAN) used 3.2 vCPU-minutes.", "Of these, the runs added for the analysis of the Fermi level (methods run: r²SCAN) used 3.2 vCPU-minutes.", "A calculation may also rest on runs that weren't added for it."]}}